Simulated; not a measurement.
{"formula": "TmMn12", "space_group": "I-4m2", "property": "surface energy and work function", "of": {"face": "(1 0 1)", "terminations": ["Mn, with 2 Mn at 0.38 Å beneath it as cut", "Mn, with TmMn2 at 1.33 Å beneath it as cut"]}, "method": {"name": "r²SCAN on a slab", "program": "our DFT code", "known_error": "In our r²SCAN tests on four faces of Fe and Ni, work functions were 0.25 to 1.0 eV too low, and Fe's mean surface energy matched measurement; other magnets' are untested."}, "notes": ["The slab was started in the crystal's magnetic order, and no other was tried at the face.", "The surface stress is rough: in our test on one face of a metal, it went from 0.8 to 1.9 N/m with the mesh and the thickness.", "The moments are sizes, for each element's outermost atoms, however deep those lie. Each is within a sphere whose radius is about 0.4 of its atom's shortest bond, so a change in that bond at the face changes the value by that alone.", "The cut breaks 34.4 Mn–Mn (2.50 to 2.85 Å) and 15.0 Tm–Mn (3.11 to 3.43 Å) bonds per nm², for the two new faces together.", "The slab's two sides differ, so its energy and stress are their means, and any pair of numbers is in the order of the terminations.", "The slab is bare and stoichiometric. A learned potential (PET-OMat) chose its cut and starting positions, from which r²SCAN relaxed it, with its middle held. A reconstruction may have been missed, and no other thickness was tried.", "The remaining notes are on the crystal's structure and ground state.", "Tm is calculated as trivalent, with its 4f electrons held in the core, so their moment and levels are left out. Its PAW file is pslibrary's, regenerated with an added f projector that was set by agreement with VASP.", "A non-collinear magnetic order, of which none was calculated, may be lower.", "r²SCAN can give a metal moments that are too large, or that the real one lacks, and can choose the wrong order.", "r²SCAN's large moments on Mn made several metals' volumes over 5% too large in our tests."], "caution": "The crystal's structure or ground state is in some doubt; see the notes after the results.", "structure": {"cell": {"a": 9.02, "c": 5.023}, "sites": [["Tm", "2a", 0, 0, 0], ["Mn", "8h", 0.2465, 0.7465, 0.25], ["Mn", "8i", 0.222, 0, 0.5274], ["Mn", "8i", 0.3513, 0, 0.0354]], "relaxed_in": "r²SCAN", "starting_structure": "a calculated one from the Materials Project", "slab": {"atoms": 78, "thickness_A": 13.2, "surface_cell": {"a": 9.02, "b": 10.32, "gamma": 90.0}}}, "values": {"mean_surface_energy_J_per_m2": 1.79, "work_function_eV": [4.08, 3.83], "mean_tensile_surface_stress_averaged_over_directions_N_per_m": 0.5, "outer_atoms_move_out_from_slab_middle_A": [{"Mn": -0.07}, {"Mn": -0.22}], "moment_within_spheres_of_topmost_atoms_μB": [{"Mn": 4.07}, {"Mn": 4.07}], "their_moment_within_spheres_in_the_crystal_μB": [{"Mn": 3.77}, {"Mn": 3.64}]}, "ground_state": {"method": "r²SCAN", "program": "our DFT code", "energy_above_hull_meV_per_atom": 18, "magnetic_order_without_4f_moments": "antiferromagnetic", "kind_of_order_is_decided_in_this_method": false}, "notes_on_the_results": {"notes": ["Another cut of this face gives 1.74 J/m², as the mean of its two sides.", "The remaining notes are on the crystal's structure and ground state.", "The crystal's relaxation began in space group I4/mmm with 13 atoms in the primitive cell, and didn't keep that symmetry.", "The magnetic order is undecided, since the runs disagree on how the lowest states rank.", "Against the structure on which the magnetic orders were first compared, the lowest one's relaxation strains the crystal by up to 1.9% and shifts atoms by up to 0.18 Å."]}, "run_times": {"this_property": ["The learned potential PET-OMat, first guess at the structure, which DFT may not use (26 atoms): 11 s on 4 vCPUs (AMD EPYC).", "The learned potential PET-OMat, screening and relaxations of candidate slabs, 3 runs (at most 96 atoms): from 52 s (1 face) to 2.1 min (6 faces) on 16 vCPUs, summing to 4.1 min.", "Our DFT code, r²SCAN relaxation in a fixed cell, 4 runs (spin-polarised, cell with vacuum): from 6.9 min (52 atoms, 32 k-points, 6 steps) to 23 min (78 atoms, 16 k-points, 7 steps) on 16 vCPUs (Intel Xeon), summing to 57 min.", "Our DFT code, r²SCAN single point, 7 runs (spin-polarised): from 4.3 min (26 atoms, 528 k-points) to 19 min (78 atoms, 36 k-points, cell with vacuum) on 16 vCPUs (Intel Xeon), summing to 78 min.", "Together these used 37 vCPU-hours.", "These runs were for 4 cuts of its faces together."]}}